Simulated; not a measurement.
{"formula": "Ba2Cu3MgF14", "space_group": "P-1", "property": "band gap", "method": {"name": "HSE06, without phonons or spin–orbit coupling", "program": "dft", "known_error": "In our tests on 44 magnetic insulators of 3d metals, HSE06 missed the measured gap, mostly an edge of absorption, by 0.7 eV on average, and was usually too wide."}, "notes": ["Whether the gap is direct is judged in the zone of the magnetic cell, which is twice as large as the crystal's primitive cell and folds its bands.", "HSE06 can hold up moments and open a false gap in a compound of more than divalent copper that is really a metal.", "The remaining notes are on the crystal's structure and ground state.", "r²SCAN can choose the wrong magnetic order, or give one to a crystal that really has none."], "caution": "The crystal's structure or ground state is in some doubt; see the notes after the results.", "values": {"band_gap_eV": 1.95, "gap_type": "direct", "least_direct_gap_eV": 1.95}, "structure": {"cell": {"a": 5.192, "b": 7.256, "c": 14.286, "alpha": 91.52, "beta": 89.59, "gamma": 110.06}, "sites": [["Ba", "2i", 0.2489, 0.6177, 0.3792], ["Ba", "2i", 0.369, 0.6234, 0.8808], ["Cu", "1a", 0, 0, 0], ["Cu", "1b", 0, 0, 0.5], ["Cu", "2i", 0.3718, 0.7656, 0.1273], ["Cu", "2i", 0.3924, 0.77, 0.6267], ["Mg", "2i", 0.0539, 0.9865, 0.7496], ["F", "2i", 0.0103, 0.9009, 0.377], ["F", "2i", 0.0818, 0.7787, 0.2087], ["F", "2i", 0.0913, 0.7546, 0.5449], ["F", "2i", 0.1073, 0.1116, 0.1217], ["F", "2i", 0.1258, 0.6889, 0.7243], ["F", "2i", 0.1751, 0.5091, 0.0857], ["F", "2i", 0.2332, 0.8514, 0.0192], ["F", "2i", 0.3204, 0.2285, 0.2898], ["F", "2i", 0.3232, 0.5071, 0.5904], ["F", "2i", 0.3395, 0.2531, 0.9534], ["F", "2i", 0.3797, 0.1588, 0.4816], ["F", "2i", 0.391, 0.9868, 0.8359], ["F", "2i", 0.4109, 0.0232, 0.661], ["F", "2i", 0.4733, 0.3391, 0.777]], "relaxed_in": "r²SCAN", "starting_structure": "a calculated one from the Materials Project"}, "ground_state": {"method": "r²SCAN", "program": "dft", "energy_above_hull_meV_per_atom": 26, "band_gap_eV": 0.4, "magnetic_order": "antiferromagnetic"}, "notes_on_the_results": {"notes": ["The remaining notes are on the crystal's structure and ground state.", "Started from a learned potential's guess instead, DFT relaxes the crystal into another form, with space group C2/c and 12.91 Å³ per atom, which is 5 meV per atom lower, and which the energy above the hull doesn't count."]}, "run_times": {"this_property": ["HSE06 single point with band energies (80 atoms, 6 k-points, bands at 2 k-points, spin-polarised): 2.0 min on 32 vCPUs (AMD EPYC)."]}}